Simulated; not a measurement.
{"formula": "Sr2LaIn2Sb4", "space_group": "C2/m", "property": "plasma frequency and Fermi velocity", "method": {"name": "r²SCAN+rVV10", "program": "The DFT code and BoltzTraP2 26.3.1", "known_error": "In our tests on 28 metals, its plasma frequencies missed the measured ones by 13% in the median and were mostly too high, most of all in the magnets Fe and FeSn, at 1.7 and 2.6 times the measured."}, "notes": ["BoltzTraP2 interpolated the bands from 531 irreducible k-points. The sums over the Fermi surface are at 300 K, without spin–orbit coupling. The plasma frequency is Drude's, unscreened. All electrons are taken to have one mean free path λ, which isn't calculated. Correlations that make electrons heavier are left out."], "values": {"plasma_frequency_eV": 2.22, "rms_fermi_velocity_1e5_m_per_s": 3.53, "resistivity_times_mean_free_path_1e-16_ohm_m2": 41.1, "lowest_plasma_frequency_eV": 1.45, "highest_plasma_frequency_eV": 2.91, "resistivity_times_mean_free_path_along_best_axis_1e-16_ohm_m2": 27.8, "resistivity_times_mean_free_path_along_worst_axis_1e-16_ohm_m2": 81.6}, "structure": {"cell": {"a": 16.503, "b": 4.697, "c": 7.944, "beta": 107.66}, "sites": [["Sr", "4i", 0.1281, 0, 0.5656], ["La", "2a", 0, 0, 0], ["In", "4i", 0.3314, 0, 0.0002], ["Sb", "4i", 0.2134, 0, 0.2236], ["Sb", "4i", 0.5112, 0, 0.7185]], "relaxed_in": "r²SCAN+rVV10", "starting_structure": "a calculated one from the Alexandria database"}, "ground_state": {"method": "r²SCAN+rVV10", "program": "dft", "energy_above_hull_meV_per_atom": 106, "magnetic_order": "none"}, "notes_on_the_results": {"notes": ["The plasma frequency is 2.91 eV along b, 2.07 at 17° from [101] and 1.45 at 23° from [10−1], with a root mean square of 2.22. On their own k-mesh, these sums have 0.50 states per eV and atom at the Fermi level.", "The resistivity times λ is 27.8 × 10⁻¹⁶ Ω m² along b, 40.4 at 18° from the normal to the bc plane and 81.6 at 18° from c, with a harmonic mean of 41.1."]}, "run_times": {"this_property": ["r²SCAN+rVV10 single point with band energies, 5 runs (9 atoms, 160 k-points): from 10 s (bands at 218 k-points) to 19 s (bands at 320 k-points) on 16 vCPUs (AMD EPYC), summing to 77 s.", "BoltzTraP2, band interpolation and Boltzmann transport, 3 runs (9 atoms, 4 bands): from 3 s (80 irreducible k-points) to 4 s (531 irreducible k-points) on 4 vCPUs (AMD EPYC), summing to 10 s.", "Together these used 21 vCPU-minutes."]}}